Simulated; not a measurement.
{"formula": "TaCu2Zn", "space_group": "P4/mmm", "property": "electric field gradients and quadrupole couplings", "method": {"name": "r²SCAN", "program": "dft", "known_error": "In our tests on 74 crystals, 83 quadrupole couplings of various elements lay typically 10% from the measured ones, and within 25% four times in five, though small ones can be far off."}, "notes": ["The gradients are for atoms at rest. Vzz is the tensor's principal value of largest size. A coupling is the size of eQVzz/h, for the isotope's tabulated quadrupole moment Q (Stone, IAEA, INDC(NDS)-0833, 2021).", "Spin–orbit coupling is left out, which can move the gradients at and beside Ta. In our tests it moved some heavy elements' by next to nothing, and Bi's in Bi₂Se₃ by over half."], "caution": "Some of these results are doubtful; see the notes after them.", "values": {"sites": {"Ta": {"Vzz_1e21_V_per_m2": 9.71, "asymmetry": 0.0, "isotope": "181Ta", "quadrupole_coupling_size_MHz": 745, "highest_NQR_line_MHz": 160}, "Cu": {"Vzz_1e21_V_per_m2": -0.56, "asymmetry": 0.0, "Vzz_axis": "along c", "isotope": "63Cu", "quadrupole_coupling_size_MHz": 3.0, "highest_NQR_line_MHz": 1.5}, "Zn": {"Vzz_1e21_V_per_m2": -0.63, "asymmetry": 0.0, "isotope": "67Zn", "quadrupole_coupling_size_MHz": 1.85, "highest_NQR_line_MHz": 0.554}}}, "structure": {"cell": {"a": 2.804, "c": 6.927}, "sites": [["Ta", "1a", 0, 0, 0], ["Cu", "2h", 0.5, 0.5, 0.2721], ["Zn", "1b", 0, 0, 0.5]], "relaxed_in": "r²SCAN", "starting_structure": "a calculated one from the Alexandria database"}, "ground_state": {"method": "r²SCAN", "program": "dft", "energy_above_hull_meV_per_atom": 74, "magnetic_order": "none"}, "notes_on_the_results": {"notes": ["By Löwdin's projections, Cu's d orbitals hold 9.71 electrons, and dxy + dx²−y² − (dxz + dyz)/2 − dz² is +0.02, with z along the axis of Vzz. These counts move charge from anions to cations, so they compare only between sites with like neighbours, and to about 0.03 electron. A positive imbalance makes Vzz more positive, but uneven p orbitals, which aren't counted, often outweigh it.", "At Ta and Zn, a coarser mesh of k-points may change the gradient by up to a quarter, or by 0.04 × 10²¹ V/m² where it is small."]}, "run_times": {"this_property": ["r²SCAN single point with electric field gradients (4 atoms, 18,502 k-points): 20 s on 16 vCPUs (AMD EPYC).", "r²SCAN single point with electric field gradients (4 atoms, 7,056 k-points): 30 s on 4 vCPUs (AMD EPYC).", "r²SCAN single point (4 atoms, 3,888 k-points): 26 s on 4 vCPUs (AMD EPYC).", "Together these used 9.1 vCPU-minutes."]}}